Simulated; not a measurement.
{"formula": "MnO", "space_group": "Fm-3m", "property": "the optical frequencies, with the atoms that move in each", "method": {"name": "lattice dynamics at Γ, starting from the crystal as relaxed in PBE+U (U = 3.9 eV on Mn)", "program": "our DFT code", "run_in": "PBE+U", "as_run": ["Our DFT code calculated the vibrations at Γ by perturbation theory in PBE+U, for the relaxed crystal, in its magnetic order and averaged over that order's domains."], "in_general": "The harmonic frequencies at the zone centre of the primitive cell are calculated in the ground state's own method and magnetic order, for a metal or an insulator. They leave out the longitudinal shift, anharmonicity and the rest of the zone, so they can't show that a crystal is stable. Against 15 or more crystals' measurements, r²SCAN's and HSE06's highest frequency was typically 2 or 3% off, more if soft. Our DFT code gives the force constants, or VASP the forces on displaced atoms, from which our own scripts take them. The scripts impose the crystal's symmetry and the acoustic sum rule, and find the modes."}, "structure": {"cell": {"a": 4.51}, "sites": [["Mn", "4a", 0, 0, 0], ["O", "4b", 0.5, 0.5, 0.5]], "relaxed_in": "PBE+U (U = 3.9 eV on Mn)", "starting_structure": "a measured one from the Crystallography Open Database"}, "values": {"lowest_optical_vibration_at_Γ_in_cm⁻¹": 230, "highest_vibration_at_Γ_without_the_longitudinal_shift_in_cm⁻¹": 230}, "notes_on_the_results": {"notes": ["Our DFT code calculated the vibrations at Γ by perturbation theory in PBE+U, for the relaxed crystal, in its magnetic order and averaged over that order's domains.", "Optical vibrations at Γ in cm⁻¹: 230 (×3). Its kinetic energy is 77% O and 23% Mn. In a polar crystal these are the transverse frequencies.", "Each element's frequency in cm⁻¹, if one of its atoms moved in every primitive cell, all in step, with the other atoms held, as a root mean square over sites and directions: Mn 109 and O 202. That leaves out the forces between an atom and its own copies, the nearest 3.2 Å away, so an atom that moved alone could be far faster. The root mean square of all the frequencies at Γ, with the three acoustic ones as zero, is 163 cm⁻¹."]}, "run_times": {"this_calculation": ["Our DFT code, PBE+U DFPT Γ-point phonons with their ground state (4 atoms, 338 k-points, spin-polarised): 22 s on 4 vCPUs (Intel Xeon)."]}}